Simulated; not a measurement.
{"series": "CHC(C)OH* → CHC(C)O* + H*, on the clean faces of conductors", "what_changes": "the face", "about": "These values are gathered from the members' own records, and the series may have further members that aren't given here. A pair of members is compared in the methods that have both. The methods disagree on it if two put it in opposite orders, each by more than any stated margin, and it's otherwise too close to tell if one is within that margin. Signs are counted likewise. A percentage is null where the mean size is within the margin. Agreement between methods doesn't show that they're right.", "quantities": [{"quantity": "the reaction's energy, in eV", "methods_and_checks": ["Plane-wave PAW DFT. rev-vdW-DF2 made the structures and vibrations, from starts that learned potentials proposed, and r²SCAN+rVV10, optB88-vdW and RPBE are single points on those structures. optB88-vdW is close kin to rev-vdW-DF2, so their agreement shows little, and RPBE has no dispersion, so it binds large fragments too weakly. A star marks what is adsorbed. Each fragment is alone in its cell on a clean face, where a film that grows is crowded and rough. Energies are electronic, with no zero-point energy unless they say so. Against 9 binding energies of H, O and small molecules on Ru, Rh and Ir, derived from measurements, the mean absolute error was 0.33 eV (29% of the mean size) in rev-vdW-DF2, 0.49 (43%) in r²SCAN+rVV10, 0.33 (29%) in optB88-vdW and 0.29 (25%) in RPBE. In rev-vdW-DF2, all of them were too strong. RPBE's error is mostly that of NH₃ and two alkanes, which it binds too weakly or not at all. In rev-vdW-DF2, 7 differences between them of over 0.2 eV (0.61 on average) were 25% off, and 100% had the right sign. So rev-vdW-DF2 missed our pass mark (0.2 eV and 25%, with differences under 50% off and 85% right in sign). Trends between faces are barely tested. No measured case had a halogen, a precursor or a large ligand, or was on Mo or a compound."], "members": [{"member": "Cu(111)", "rev-vdW-DF2": 0.75, "r²SCAN+rVV10": 0.73, "optB88-vdW": 0.75, "RPBE": 0.68}, {"member": "Ir(100)", "rev-vdW-DF2": -0.08, "r²SCAN+rVV10": -0.13, "optB88-vdW": -0.08, "RPBE": -0.14}, {"member": "Ir(211)", "rev-vdW-DF2": -0.06, "r²SCAN+rVV10": -0.11, "optB88-vdW": -0.07, "RPBE": -0.15}, {"member": "Rh(211)", "rev-vdW-DF2": 0.17, "r²SCAN+rVV10": 0.13, "optB88-vdW": 0.15, "RPBE": 0.09}], "agreement": {"margin": 0.05, "all methods but RPBE": {"on_each_member's_sign": {"agree": 4, "disagree": 0}, "on_each_pair's_order": {"agree": 5, "disagree": 0, "too_close_to_tell": 1}}, "all methods": {"on_each_member's_sign": {"agree": 4, "disagree": 0}, "on_each_pair's_order": {"agree": 5, "disagree": 0, "too_close_to_tell": 1}}, "r²SCAN+rVV10 against rev-vdW-DF2": {"on_each_member's_sign": {"agree": 4, "disagree": 0}, "on_each_pair's_order": {"agree": 5, "disagree": 0, "too_close_to_tell": 1}, "mean_difference": -0.04, "mean_absolute_difference_as_percent_of_the_mean_size": 15.1, "mean_absolute_difference_in_changes_between_members_as_percent_of_their_mean_size": 3.7}, "optB88-vdW against rev-vdW-DF2": {"on_each_member's_sign": {"agree": 4, "disagree": 0}, "on_each_pair's_order": {"agree": 5, "disagree": 0, "too_close_to_tell": 1}, "mean_difference": -0.0075, "mean_absolute_difference_as_percent_of_the_mean_size": 2.8, "mean_absolute_difference_in_changes_between_members_as_percent_of_their_mean_size": 2.6}, "RPBE against rev-vdW-DF2": {"on_each_member's_sign": {"agree": 4, "disagree": 0}, "on_each_pair's_order": {"agree": 5, "disagree": 0, "too_close_to_tell": 1}, "mean_difference": -0.075, "mean_absolute_difference_as_percent_of_the_mean_size": 28.3, "mean_absolute_difference_in_changes_between_members_as_percent_of_their_mean_size": 3.7}}}, {"quantity": "the barrier, as the rise from the reactants to the highest of them, the top and the products, in eV", "methods_and_checks": ["Plane-wave PAW DFT. rev-vdW-DF2 made the structures and vibrations, from starts that learned potentials proposed, and r²SCAN+rVV10, optB88-vdW and RPBE are single points on those structures. optB88-vdW is close kin to rev-vdW-DF2, so their agreement shows little, and RPBE has no dispersion, so it binds large fragments too weakly. A star marks what is adsorbed. Each fragment is alone in its cell on a clean face, where a film that grows is crowded and rough. Energies are electronic, with no zero-point energy unless they say so. Against 15 barriers of small molecules on Ru, Rh, Ir and NiAl, derived from measurements (three are those of functionals that match molecular beams, one of them RPBE), the mean absolute error was 0.41 eV (46% of the mean size) in rev-vdW-DF2, 0.50 (55%) in r²SCAN+rVV10, 0.35 (39%) in optB88-vdW and 0.16 (18%) in RPBE. On average rev-vdW-DF2 put the 7 from the gas 0.56 eV (77%) too low, the 5 splittings on the surface 0.29 eV (31%) too low and the 3 recombinations 0.28 eV (22%) too high. In rev-vdW-DF2, 29 differences between them of over 0.2 eV (0.87 on average) were 58% off, and 86% had the right sign. So rev-vdW-DF2 missed our pass mark (0.2 eV and 25%, with differences under 50% off and 85% right in sign). RPBE met it. Trends between faces are barely tested. No measured case had a halogen, a precursor or a large ligand, or was on Mo or a silicide."], "members": [{"member": "Cu(111)", "rev-vdW-DF2": 1.68, "r²SCAN+rVV10": 1.8, "optB88-vdW": 1.71, "RPBE": 1.73}, {"member": "Ir(100)", "rev-vdW-DF2": 1.3, "r²SCAN+rVV10": 1.37, "optB88-vdW": 1.35, "RPBE": 1.38}, {"member": "Ir(211)", "rev-vdW-DF2": 0.71, "r²SCAN+rVV10": 0.78, "optB88-vdW": 0.72, "RPBE": 0.73}, {"member": "Rh(211)", "rev-vdW-DF2": 0.77, "r²SCAN+rVV10": 0.84, "optB88-vdW": 0.78, "RPBE": 0.79}], "agreement": {"margin": 0.05, "all methods but RPBE": {"on_each_member's_sign": {"agree": 4, "disagree": 0}, "on_each_pair's_order": {"agree": 6, "disagree": 0}}, "all methods": {"on_each_member's_sign": {"agree": 4, "disagree": 0}, "on_each_pair's_order": {"agree": 6, "disagree": 0}}, "r²SCAN+rVV10 against rev-vdW-DF2": {"on_each_member's_sign": {"agree": 4, "disagree": 0}, "on_each_pair's_order": {"agree": 6, "disagree": 0}, "mean_difference": 0.0825, "mean_absolute_difference_as_percent_of_the_mean_size": 7.4, "mean_absolute_difference_in_changes_between_members_as_percent_of_their_mean_size": 4.4}, "optB88-vdW against rev-vdW-DF2": {"on_each_member's_sign": {"agree": 4, "disagree": 0}, "on_each_pair's_order": {"agree": 6, "disagree": 0}, "mean_difference": 0.025, "mean_absolute_difference_as_percent_of_the_mean_size": 2.2, "mean_absolute_difference_in_changes_between_members_as_percent_of_their_mean_size": 4.1}, "RPBE against rev-vdW-DF2": {"on_each_member's_sign": {"agree": 4, "disagree": 0}, "on_each_pair's_order": {"agree": 6, "disagree": 0}, "mean_difference": 0.0425, "mean_absolute_difference_as_percent_of_the_mean_size": 3.8, "mean_absolute_difference_in_changes_between_members_as_percent_of_their_mean_size": 6.1}}}]}